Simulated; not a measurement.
{"formula": "LaNi2Si", "space_group": "R-3m", "property": "shifts of the vibrations at Γ with pressure", "method": {"name": "harmonic modes at Γ, from force constants by perturbation theory in r²SCAN, in cells with 2% less and more volume, with the shape and atoms relaxed", "program": "The DFT code, with our own scripts for the modes and their slopes", "known_error": "In our only test on a metal, Sb, the slope was nearly twice the measured one, while in 14 insulators without moments, half of 62 measured slopes, all under 10 cm⁻¹ per GPa, were met within 0.4."}, "notes": ["A Grüneisen parameter is −d ln ν/d ln V, and a slope is that times the frequency over the bulk modulus, both at zero pressure and 0 K.", "In our tests, two codes' Grüneisen parameters differed by up to 0.15 for lines above 170 cm⁻¹, and mostly by up to 0.4 for those from 90 to 150, and none under 90 was compared. For a line near 90 cm⁻¹ that pressure softens fast, they were −5.9 and −4.4.", "In our tests on 20 non-magnetic metals in r²SCAN, 1.5 times the k-points along each axis changed the highest line's Grüneisen parameter by 3% or less in 18, and by 10 and 14% in the other two.", "The k-points can move a metal's low modes far: in our tests a denser mesh raised one by half in one metal, and made a large imaginary one real in another."], "caution": "Some of these results are doubtful; see the notes after them.", "structure": {"cell": {"a": 3.985, "c": 15.147}, "sites": [["La", "3a", 0, 0, 0], ["Ni", "6c", 0, 0, 0.1977], ["Si", "3b", 0, 0, 0.5]], "relaxed_in": "r²SCAN", "starting_structure": "a measured one from the Crystallography Open Database"}, "values": {"highest_mode_slope_cm-1_per_GPa": 5.2, "highest_mode_gruneisen_parameter": 1.53, "least_gruneisen_parameter_of_modes_from_50_cm-1": 1.17, "modes": [{"frequency_cm-1": 86, "symmetry": "Eu", "allowed_in": "infrared", "gruneisen_parameter": 2.7, "slope_cm-1_per_GPa": 2.2, "kinetic_energy_and_motion": "La 51%, Ni 42%"}, {"frequency_cm-1": 140, "symmetry": "A2u", "allowed_in": "infrared", "gruneisen_parameter": 2.8, "slope_cm-1_per_GPa": 3.6, "kinetic_energy_and_motion": "Ni 50%, La 49%"}, {"frequency_cm-1": 176, "symmetry": "A1g", "allowed_in": "Raman", "gruneisen_parameter": 1.4, "slope_cm-1_per_GPa": 2.3, "kinetic_energy_and_motion": "Ni 100%"}, {"frequency_cm-1": 219, "symmetry": "A2u", "allowed_in": "infrared", "gruneisen_parameter": 1.17, "slope_cm-1_per_GPa": 2.4, "kinetic_energy_and_motion": "Si 89%"}, {"frequency_cm-1": 235, "symmetry": "Eg", "allowed_in": "Raman", "gruneisen_parameter": 1.41, "slope_cm-1_per_GPa": 3.0, "kinetic_energy_and_motion": "Ni 100%"}, {"frequency_cm-1": 372, "symmetry": "Eu", "allowed_in": "infrared", "gruneisen_parameter": 1.53, "slope_cm-1_per_GPa": 5.2, "kinetic_energy_and_motion": "Si 84%, Ni 16%; stretches Ni–Si"}], "bulk_modulus_GPa": 109, "percent_change_of_axes_for_1_percent_of_volume": {"a": 0.3, "c": 0.41}}, "ground_state": {"method": "r²SCAN", "program": "dft", "energy_above_hull_meV_per_atom": 0, "magnetic_order": "none"}, "notes_on_the_results": {"notes": ["If it's really a metal, free electrons largely hide the infrared lines.", "A separate calculation of its harmonic spectrum, by frozen waves, found no imaginary mode at its own wavevectors."]}, "run_times": {"this_property": ["r²SCAN relaxation in a fixed cell, 5 runs (4 atoms, 4,000 k-points): from 6 s (1 step) to 14 s (3 steps) on 16 vCPUs (AMD EPYC), summing to 54 s.", "r²SCAN DFPT Γ-point phonons with their ground state, 3 runs (4 atoms, 4,000 k-points): 4.4 to 7.2 min each on 16 vCPUs (AMD EPYC), summing to 18 min.", "Together these used 5.0 vCPU-hours."]}}